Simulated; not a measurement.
{"formula": "Tl2Fe2O7", "space_group": "R-3m", "property": "magnetic ground state among collinear orders", "method": {"name": "r²SCAN+U (U = 2.5 eV on Fe)", "program": "dft", "known_error": "On oxides and halides with a U in our tests, it told rightly whether a magnet has a net moment or is an antiferromagnet in 158 of 184, missed measured ordered moments by 0.3 μB on average, and gave an order to 10 of 11 that really have none. Its competing phases and elements may have used any of our builds. Put on one zero, their energies agreed within 0.13 meV per atom in nine of ten, but about one magnetic run in fifty ended in another state."}, "notes": ["The moments are spins alone, and a site's is that within a sphere whose radius is about 0.4 of its atom's shortest bond.", "A label such as Fe2 counts that element's sites, in the structure's order.", "The values with spin–orbit coupling rest on a further run, with no atom moved and the spins started along c. All the others leave it out.", "The polarisation is averaged over about 0.1 eV.", "Moments that are too large can reverse the polarisation's sign, as they do in iron."], "caution": "Some of these results are doubtful; see the notes after them.", "values": {"magnetic_order": "ferromagnetic", "kind_of_order_is_decided_in_this_method": false, "net_moment_μB_per_formula_unit": 7.97, "magnetisation_T": 0.74, "site_moments_μB": {"Fe2": 3.41, "Fe1": 3.88, "O1": 0.08, "O3": 0.03}, "spin_polarisation_at_fermi_level_percent": 93, "with_spin_orbit": {"sizes_of_spin_moments_μB": {"Fe": {"from": 3.41, "to": 3.88}}, "net_spin_moment_μB_per_formula_unit": 7.98}, "without_it_on_the_same_k_points": {"sizes_of_spin_moments_μB": {"Fe": {"from": 3.41, "to": 3.89}}, "net_spin_moment_μB_per_formula_unit": 7.98}, "list_of_orders": [{"order": "parallel spins", "energy_meV_per_magnetic_atom": 0}, {"order": "spins opposed in 1/4 of the Fe–Fe pairs at 3.54 Å and half at 6.14 Å", "energy_meV_per_magnetic_atom": 22}, {"order": "spins opposed in 1/3 of the Fe–Fe pairs at 3.54 Å and 2/3 at 6.14 Å", "energy_meV_per_magnetic_atom": 48}, {"order": "spins opposed in 2/3 of the Fe–Fe pairs at 3.54 Å and 1/3 at 6.14 Å", "energy_meV_per_magnetic_atom": 67}]}, "structure": {"cell": {"a": 7.06, "c": 17.52}, "sites": [["Tl", "3a", 0, 0, 0], ["Tl", "9d", 0.5, 0, 0.5], ["Fe", "3b", 0, 0, 0.5], ["Fe", "9e", 0.5, 0, 0], ["O", "6c", 0, 0, 0.1225], ["O", "18h", 0.1338, 0.8662, 0.6867], ["O", "18h", 0.1412, 0.8588, 0.4427]], "relaxed_in": "r²SCAN+U (U = 2.5 eV on Fe)", "starting_structure": "a guess, made by putting other elements into another crystal's structure, and relaxing or resizing it with learned potentials"}, "ground_state": {"method": "r²SCAN+U", "program": "dft", "energy_above_hull_meV_per_atom": 100}, "notes_on_the_results": {"notes": ["By their coarse meshes of k-points, the list's energies can be several meV off.", "The crystal's relaxation began in space group Fd-3m with 22 atoms in the primitive cell, and didn't keep that symmetry.", "The magnetic order is undecided, since the lowest states are too close to rank with confidence. One of them has opposed spins and no net moment, and the values are for another.", "This is the lowest state found from six collinear starts. The list's distances and energies, per Fe, are from rougher runs with fewer k-points, on the structure to which parallel spins first relaxed. With the two compared states relaxed and with the full k-points, the best other state lies 3.3 meV per Fe higher. The list leaves out further states, from +95 up.", "Parallel spins gain 4.6 meV per Fe by a distortion that changes the crystal's symmetry, to which an opposed order led, and the comparison allows for that.", "The electrons with a U may settle in several states, and this is the lowest that a search found in this cell.", "The crystal comes out as a metal with its U, which suits insulators: a U favours moments, and an order of charges or orbitals that would open a gap can be missed."]}}